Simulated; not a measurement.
{"formula": "SrRhTeO6", "space_group": "P-31c", "property": "band gap and magnetic moments under pressure", "method": {"name": "r²SCAN, from cells of slightly less and more volume with the shape and atoms relaxed, at 0 K", "program": "dft", "known_error": "In our tests of r²SCAN on nine mostly stiff crystals without moments, the gap's dE/d ln V was on average 1.0 eV from the measured one and its dE/dP 7 meV per GPa, though a soft crystal's error per GPa can be many times that, and those tests say nothing of a magnet's slopes."}, "notes": ["The slopes leave out spin–orbit coupling, which can change them.", "The remaining notes are on the crystal's structure and ground state.", "The magnetic orders were compared without spin–orbit coupling, which is strong on Rh, and can change which is lowest.", "r²SCAN can choose the wrong magnetic order, or give one to a crystal that really has none."], "caution": "Some of these results are doubtful; see the notes after them.", "structure": {"cell": {"a": 5.209, "c": 10.8}, "sites": [["Sr", "2b", 0, 0, 0], ["Rh", "2c", "1/3", "2/3", 0.25], ["Te", "2d", "2/3", "1/3", 0.25], ["O", "12i", 0.0073, 0.3778, 0.6494]], "relaxed_in": "r²SCAN", "starting_structure": "a calculated one from the Alexandria database"}, "values": {"gap_slope_with_pressure_meV_per_GPa": -8.5, "gap_slope_with_log_volume_eV": 0.81, "least_direct_gap_slope_with_log_volume_eV": 0.24, "log_moment_slope_with_log_volume": 0.07, "hydrostatic_bulk_modulus_GPa": 95.1}, "ground_state": {"method": "r²SCAN", "program": "dft", "energy_above_hull_meV_per_atom": 9, "band_gap_eV": 0.32, "band_gap_with_spin_orbit_eV": 0.31, "magnetic_order": "ferromagnetic", "kind_of_order_is_decided_in_this_method": false}, "notes_on_the_results": {"notes": ["With 1% less and more volume (steps of 0.01 in ln V), and the shape and atoms relaxed, in the same magnetic order, the pressure changes by +0.97 and −0.93 GPa, which is a bulk modulus of 95.1 GPa. Each 1% of volume changes a by 0.17% and c by 0.67%.", "The r²SCAN gap changes by −8 meV when squeezed and by +8 meV when stretched, so dE/d ln V is 0.81 eV and dE/dP is −8.5 meV per GPa.", "The least direct gap changes by −2 meV when squeezed and by +2 meV when stretched, so its dE/d ln V is 0.24 eV and its dE/dP is −2.5 meV per GPa.", "The integral of the spin density's size, which is 0.12 μB per atom, changes by −0.07% when squeezed and by +0.07% when stretched, so d ln m/d ln V is 0.07. The net moment doesn't change.", "A slope of under 1 eV in the volume is within the method's error, so even its sign is unsure.", "The remaining notes are on the crystal's structure and ground state.", "The magnetic order is undecided, since the lowest states are too close to rank with confidence.", "The gap depends on the order: in r²SCAN and on the same k-points, another state, with opposed spins and no net moment, has a gap that is 0.10 eV wider.", "A distortion to a lower symmetry strains the crystal by up to 1.5% and shifts atoms by up to 0.04 Å, which is averaged out in the structure that is given.", "Without a U, the gap in r²SCAN of a compound with moments on an open d shell can be several times too narrow."]}, "run_times": {"this_property": ["r²SCAN relaxation in a fixed cell, 7 runs (18 atoms, 147 k-points, spin-polarised): from 18 s (1 step) to 54 s (8 steps) on 16 vCPUs (AMD EPYC), summing to 4.4 min.", "r²SCAN single point with band energies, 3 runs (18 atoms, 147 k-points, spin-polarised): from 21 s (bands at 67 k-points) to 24 s (bands at 60 k-points) on 16 vCPUs (AMD EPYC), summing to 68 s.", "Together these used 88 vCPU-minutes."]}}